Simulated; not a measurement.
{"formula": "K3BiPu2O9", "space_group": "Cm", "property": "effective masses", "method": {"name": "r²SCAN without spin–orbit coupling or phonons, as the bare bands' conductivity masses, averaged over each edge's carriers at 300 K", "program": "The DFT code and BoltzTraP2 26.3.1"}, "notes": ["A carrier's mass is the harmonic mean over directions.", "The distance to the next band is the least at one k-point, among the states within 0.1 eV of the edge.", "The moments are held in their order, which a real crystal may have lost at 300 K. Another order, even of nearly the same energy, can halve or double a heavy mass.", "Values are capped at 50 mₑ. A heavier mass is only rough, and the interpolation's noise can make it far too light.", "In reality an actinide's 5f bands are much changed by spin–orbit coupling and by correlation, which are left out, so the figures for any edge that is made of them are only a rough guide.", "The remaining notes are on the crystal's structure and ground state.", "A partly filled 5f shell has several states in r²SCAN, and a calculation can end in one that is up to 0.1 eV per atom above the lowest, with another gap and another ranking of the magnetic orders. An order of the 5f electrons can distort a crystal far more here than it really does: in our tests it strained a cubic one by 3.5%.", "r²SCAN puts the filled 5f levels of plutonium too high and the empty ones too low, so the real gap may be much wider than r²SCAN's, as it was by 1.5 to 2 eV in our tests of three dioxides.", "With spin–orbit coupling a gap in r²SCAN is usually too narrow, so it needn't be nearer the real one than the gap without.", "r²SCAN can choose the wrong magnetic order, or give one to a crystal that really has none."], "caution": "Some of these results are doubtful; see the notes after them.", "structure": {"cell": {"a": 10.568, "b": 6.097, "c": 7.579, "beta": 90.79}, "sites": [["K", "2a", 0, 0, 0], ["K", "2a", 0.3301, 0, 0.6608], ["K", "2a", 0.665, 0, 0.317], ["Bi", "2a", 0.3444, 0, 0.1606], ["Pu", "2a", 0.6596, 0, 0.8189], ["Pu", "2a", 0.9921, 0, 0.4985], ["O", "2a", 0.144, 0, 0.3788], ["O", "2a", 0.506, 0, 0.0053], ["O", "2a", 0.8361, 0, 0.624], ["O", "4b", 0.0737, 0.2614, 0.6736], ["O", "4b", 0.2464, 0.2737, 0.9523], ["O", "4b", 0.4195, 0.2552, 0.3297]], "relaxed_in": "r²SCAN", "starting_structure": "a calculated one from the Alexandria database"}, "values": {"electron_mass_mₑ": 11, "electron_masses_by_direction_mₑ": {"along b": 5.0, "along a": 15, "along c": "over 50"}, "electron_density_of_states_mass_mₑ": 9.5, "effective_density_of_conduction_states_at_300_K_per_cm3": 7.4e+20, "distance_to_the_next_conduction_band_of_its_spin_eV": 0.0, "hole_mass_mₑ": 32, "hole_masses_by_direction_mₑ": {"along b": 12, "along a": "over 50", "along c": "over 50"}, "hole_density_of_states_mass_mₑ": 16, "effective_density_of_valence_states_at_300_K_per_cm3": 1.6e+21, "distance_to_the_next_valence_band_of_its_spin_eV": 0.07}, "ground_state": {"method": "r²SCAN", "program": "dft", "energy_above_hull_meV_per_atom": 33, "magnetic_order": "antiferromagnetic"}, "notes_on_the_results": {"notes": ["Electrons: 5.02 mₑ along b, 15.3 along a and 2300 along c, with a harmonic mean of 11.3. Their density-of-states mass, with all bands and valleys, is 9.51 mₑ. At the edge's own wavevector, the next band of its spin lies 0.08 eV higher. Among the states within 0.1 eV of the edge, that vertical distance falls to zero.", "Holes: 11.6 mₑ along b, 140 along a and 5700 along c, with a harmonic mean of 32.0. Their density-of-states mass, with all bands and valleys, is 15.6 mₑ. At the edge's own wavevector, the next band of its spin lies 0.13 eV lower. Among the states within 0.1 eV of the edge, that vertical distance falls to about 0.07 eV.", "HSE06 puts a band edge in another valley, so the masses may differ from these.", "The gap of these bands, 0.86 eV, is well under HSE06's, 2.01, so their edges may be other states than the real ones, or have other shapes.", "The magnetic cell is twice as large as the crystal's primitive cell. That folds the bands, so the next band can be the same one, brought from another wavevector.", "The remaining notes are on the crystal's structure and ground state.", "The crystal's relaxation began in space group P-3m1 with 15 atoms in the primitive cell, and didn't keep that symmetry.", "The ground state's moments on plutonium are the spins alone, without the orbital moments that spin–orbit coupling brings. The real moments on plutonium, and their order, may be quite different, or they may vanish."], "on_the_method": {"known_error": "We have no test on magnets or on bands as narrow as its electrons' and holes', whose masses depend strongly on the functional, and whose real carriers often hop as small polarons."}}, "run_times": {"this_property": ["r²SCAN single point with band energies, 5 runs (30 atoms, 72 k-points, spin-polarised): from 85 s (bands at 36 k-points) to 19 min (bands at 320 k-points) on 16 vCPUs, summing to 51 min.", "BoltzTraP2, band interpolation and Boltzmann transport (30 atoms, 16 bands, 155 irreducible k-points): 6 s on 4 vCPUs (AMD EPYC).", "Together these used 14 vCPU-hours."]}}